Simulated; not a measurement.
{"formula": "Ba2Cu3F12", "space_group": "P-1", "property": "magnetic ordering temperature, exchange couplings and magnons", "method": {"name": "r²SCAN fit to collinear orders' energies, with a classical Monte Carlo", "program": "The DFT code and UppASD 6.0.2", "known_error": "Our tests had too few crystals with such spins to give its error."}, "notes": ["The couplings are from the energies of collinear orders, with the relaxed crystal held. 26 runs were made, in cells of up to 34 atoms. The k-meshes have 48 to 96 points.", "The Curie–Weiss temperature is much rougher than an ordering temperature, and can have the wrong sign where couplings compete.", "With the same couplings, quantum spins S would have mean-field and Curie–Weiss temperatures (S + 1)/S times as large as these classical ones.", "An element's sites are numbered as they come in the structure.", "The remaining notes are on the crystal's structure and ground state.", "r²SCAN can choose the wrong magnetic order, or give one to a crystal that really has none."], "caution": "Some of these results are doubtful; see the notes after them.", "values": {"neel_temperature_K": null}, "structure": {"cell": {"a": 5.268, "b": 6.831, "c": 7.389, "alpha": 64.28, "beta": 71.01, "gamma": 73.35}, "sites": [["Ba", "2i", 0.2093, 0.2943, 0.2581], ["Cu", "1a", 0, 0, 0], ["Cu", "2i", 0.44, 0.7227, 0.337], ["F", "2i", 0.0503, 0.7179, 1.0001], ["F", "2i", 0.1066, 0.8861, 0.2586], ["F", "2i", 0.254, 0.4637, 0.5418], ["F", "2i", 0.3771, 0.0311, 0.8401], ["F", "2i", 0.3206, 0.8453, 0.5389], ["F", "2i", 0.4686, 0.4074, 0.8554]], "relaxed_in": "r²SCAN", "starting_structure": "a guess, made by putting other elements into another crystal's structure, and relaxing or resizing it with learned potentials"}, "ground_state": {"method": "r²SCAN", "program": "dft", "energy_above_hull_meV_per_atom": 0, "magnetic_order": "antiferromagnetic"}, "notes_on_the_results": {"notes": ["This fit gave KCuF₃ five times its measured temperature, so with spins on Cu none of the figures below is given as a value.", "They are fitted to E = −Σ J e·e over pairs of unit vectors, so a positive J favours parallel spins. There are 16 couplings, out to 6.8 Å, which take in those of longer bonds. Of the couplings, 7 are too small to tell from none, and taken as none. The fit has no separate term for one bond within that reach. The fit misses the energies by 1.1 meV per spin, where those energies span 80 meV per spin. So large a misfit could hide weak couplings that matter, so the results are rough. The spins are Cu1 1.6 and Cu2 1.7 μB, by the orders' net moments.", "The chief couplings in meV, each with the first atom's number of such neighbours and how their spins lie: Cu2–Cu2 +21.6 (1 at 3.00 Å, parallel), −11.9 (1 at 4.74 Å, opposed), −2.8 (2 at 5.27 Å, opposed), +7.6 (1 at 5.57 Å, opposed); Cu1–Cu2 +7.4 (2 at 3.51 Å, opposed), +29.0 (2 at 3.58 Å, parallel), −2.9 (2 at 5.65 Å, parallel), −3.2 (2 at 6.09 Å, opposed); Cu1–Cu1 −17.2 (2 at 5.27 Å, opposed).", "All of one atom's couplings add up to: Cu1 +78.5, Cu2 +53.6 meV. In such a sum each counts as positive where it favours this order. In the model, parallel spins lie 13 meV per spin above this order, with the structure held.", "In the model this order is stable against every small turn, so no spiral, canting or other order lies lower.", "In a classical Monte Carlo (UppASD) it orders at 65 K, against 248 K in mean field. In one direction its order has next to no stiffness, since its layers or chains are hardly coupled or since couplings cancel, and a lone layer or chain of such spins never quite orders. So the Monte Carlo's figure is only an estimate: the temperature at which the order spreads across the finite sample that was simulated, or across one of its layers. Whether and where the real crystal orders would depend on its anisotropy and on quantum fluctuations, which are left out. The Curie–Weiss temperature is +143 K.", "Magnons, by UppASD's linear spin-wave theory without anisotropy: their band is 147 meV wide, and long waves travel at 12 km/s in the fastest direction. The long waves' speed in the slowest direction couldn't be settled.", "The remaining notes are on the crystal's structure and ground state.", "Without a U, the gap in r²SCAN of a compound with moments on an open d shell can be several times too narrow."]}, "run_times": {"this_property": ["r²SCAN single point, 26 runs (spin-polarised): from 13 s (17 atoms, 96 k-points) to 73 s (34 atoms, 48 k-points) on 16 vCPUs (AMD EPYC), summing to 11 min.", "UppASD, classical Heisenberg Monte Carlo temperature scan with the model's ground state and spin waves (6 spins and 28 couplings per cell, supercells of some thousands of spins): 39 s on 16 vCPUs (Intel Xeon).", "Together these used 3.2 vCPU-hours."]}}